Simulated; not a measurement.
{"series": "The ions of Ta(NtBu)Clₙ, in the gas", "what_changes": "the number of Cl ligands, n", "about": "These values are gathered from the members' own records, and the series may have further members that aren't given here. A pair of members is compared in the methods that have both. The methods disagree on it if two put it in opposite orders, each by more than any stated margin, and it's otherwise too close to tell if one is within that margin. Signs are counted likewise. A percentage is null where the mean size is within the margin. Agreement between methods doesn't show that they're right.", "quantities": [{"quantity": "the vertical ionisation energy, in eV", "methods_and_checks": ["Single points in PySCF, in a triple-zeta basis with diffuse functions (quadruple zeta for CCSD(T)), on ωB97X-D3(BJ) structures, with a shared spin–orbit shift and, unless the value is vertical, zero-point energy. A member may never have been made. The check that follows covers only the members that are marked as within it. On 24 measured vertical ionisation energies of transition metals' compounds (d⁰ and d¹⁰ halides and oxides, metallocenes and two carbonyls), ωB97M-V is off by a mean of 0.22 eV (2.3%), which passes the limit of 5% that was set beforehand, as do its trends."], "members": [{"member": "Ta(NtBu)", "note": "In ωB97M-V, Ta(NtBu)⁺ at the neutral's structure is a mixture of spins (⟨S²⟩ is 0.65, against 0.00 for a pure singlet), and no energy is corrected for that.", "ωB97M-V": 6.89, "PBE0-D3(BJ)": 6.73, "r²SCAN-D4": 6.6, "B2GP-PLYP-D3(BJ)": 6.73, "CCSD(T)": 6.92}, {"member": "Ta(NtBu)Cl", "note": "In ωB97M-V, Ta(NtBu)Cl is a mixture of spins (⟨S²⟩ is 0.54, against 0.00 for a pure singlet), and no energy is corrected for that.", "ωB97M-V": 7.18, "PBE0-D3(BJ)": 7.02, "r²SCAN-D4": 7.0, "B2GP-PLYP-D3(BJ)": 6.97, "CCSD(T)": 7.1}, {"member": "Ta(NtBu)Cl3", "ωB97M-V": 9.61, "PBE0-D3(BJ)": 9.39, "r²SCAN-D4": 9.22, "B2GP-PLYP-D3(BJ)": 9.81}], "agreement": {"margin": 0.05, "all methods": {"on_each_member's_sign": {"agree": 3, "disagree": 0}, "on_each_pair's_order": {"agree": 3, "disagree": 0}}, "PBE0-D3(BJ) against ωB97M-V": {"on_each_member's_sign": {"agree": 3, "disagree": 0}, "on_each_pair's_order": {"agree": 3, "disagree": 0}, "mean_difference": -0.18, "mean_absolute_difference_as_percent_of_the_mean_size": 2.3, "mean_absolute_difference_in_changes_between_members_as_percent_of_their_mean_size": 2.2}, "r²SCAN-D4 against ωB97M-V": {"on_each_member's_sign": {"agree": 3, "disagree": 0}, "on_each_pair's_order": {"agree": 3, "disagree": 0}, "mean_difference": -0.287, "mean_absolute_difference_as_percent_of_the_mean_size": 3.6, "mean_absolute_difference_in_changes_between_members_as_percent_of_their_mean_size": 7.7}, "B2GP-PLYP-D3(BJ) against ωB97M-V": {"on_each_member's_sign": {"agree": 3, "disagree": 0}, "on_each_pair's_order": {"agree": 3, "disagree": 0}, "mean_difference": -0.0567, "mean_absolute_difference_as_percent_of_the_mean_size": 2.4, "mean_absolute_difference_in_changes_between_members_as_percent_of_their_mean_size": 15.1}, "CCSD(T) against ωB97M-V": {"on_each_member's_sign": {"agree": 2, "disagree": 0}, "on_each_pair's_order": {"agree": 1, "disagree": 0}, "mean_difference": -0.025, "mean_absolute_difference_as_percent_of_the_mean_size": 0.8, "mean_absolute_difference_in_changes_between_members_as_percent_of_their_mean_size": 37.9}}}, {"quantity": "the adiabatic ionisation energy, in eV", "methods_and_checks": ["Single points in PySCF, in a triple-zeta basis with diffuse functions (quadruple zeta for CCSD(T)), on ωB97X-D3(BJ) structures, with a shared spin–orbit shift and, unless the value is vertical, zero-point energy. A member may never have been made. Each ion has the lowest form that any start reached. Other isomers weren't searched for, and may lie lower. The check that follows covers only the members that are marked as within it. On 23 measured adiabatic ionisation energies of transition metals' compounds (small oxides, carbonyls, Cp compounds and three monofluorides), ωB97M-V is off by a mean of 0.22 eV (2.9%), which passes the limit of 5% that was set beforehand, as do its trends."], "members": [{"member": "Ta(NtBu)", "note": "The methods disagree on the spin of Ta(NtBu)⁺: the triplet is lower in PBE0-D3(BJ) and r²SCAN-D4, by up to 0.06 eV. The relaxed Ta(NtBu)⁺ is taken as the singlet in every method. In ωB97M-V, Ta(NtBu)⁺ is a mixture of spins (⟨S²⟩ is 0.63, against 0.00 for a pure singlet), and no energy is corrected for that.", "ωB97M-V": 6.89, "PBE0-D3(BJ)": 6.74, "r²SCAN-D4": 6.64, "B2GP-PLYP-D3(BJ)": 6.77, "CCSD(T)": 6.97}, {"member": "Ta(NtBu)Cl", "note": "In ωB97M-V, Ta(NtBu)Cl is a mixture of spins (⟨S²⟩ is 0.54, against 0.00 for a pure singlet), and no energy is corrected for that.", "ωB97M-V": 6.97, "PBE0-D3(BJ)": 6.79, "r²SCAN-D4": 6.77, "B2GP-PLYP-D3(BJ)": 6.74, "CCSD(T)": 6.91}, {"member": "Ta(NtBu)Cl3", "ωB97M-V": 9.11, "PBE0-D3(BJ)": 8.91, "r²SCAN-D4": 8.77, "B2GP-PLYP-D3(BJ)": 9.27}], "agreement": {"margin": 0.05, "all methods": {"on_each_member's_sign": {"agree": 3, "disagree": 0}, "on_each_pair's_order": {"agree": 2, "disagree": 1}}, "PBE0-D3(BJ) against ωB97M-V": {"on_each_member's_sign": {"agree": 3, "disagree": 0}, "on_each_pair's_order": {"agree": 2, "disagree": 0, "too_close_to_tell": 1}, "mean_difference": -0.177, "mean_absolute_difference_as_percent_of_the_mean_size": 2.3, "mean_absolute_difference_in_changes_between_members_as_percent_of_their_mean_size": 2.3}, "r²SCAN-D4 against ωB97M-V": {"on_each_member's_sign": {"agree": 3, "disagree": 0}, "on_each_pair's_order": {"agree": 3, "disagree": 0}, "mean_difference": -0.263, "mean_absolute_difference_as_percent_of_the_mean_size": 3.4, "mean_absolute_difference_in_changes_between_members_as_percent_of_their_mean_size": 6.3}, "B2GP-PLYP-D3(BJ) against ωB97M-V": {"on_each_member's_sign": {"agree": 3, "disagree": 0}, "on_each_pair's_order": {"agree": 2, "disagree": 0, "too_close_to_tell": 1}, "mean_difference": -0.0633, "mean_absolute_difference_as_percent_of_the_mean_size": 2.2, "mean_absolute_difference_in_changes_between_members_as_percent_of_their_mean_size": 17.6}, "CCSD(T) against ωB97M-V": {"on_each_member's_sign": {"agree": 2, "disagree": 0}, "on_each_pair's_order": {"agree": 0, "disagree": 1}, "mean_difference": 0.01, "mean_absolute_difference_as_percent_of_the_mean_size": 1.0, "mean_absolute_difference_in_changes_between_members_as_percent_of_their_mean_size": 175.0}}}, {"quantity": "the adiabatic electron affinity, in eV", "methods_and_checks": ["Single points in PySCF, in a triple-zeta basis with diffuse functions (quadruple zeta for CCSD(T)), on ωB97X-D3(BJ) structures, with a shared spin–orbit shift and, unless the value is vertical, zero-point energy. A member may never have been made. Each ion has the lowest form that any start reached. Other isomers weren't searched for, and may lie lower. The check that follows covers only the members that are marked as within it. On 36 measured adiabatic electron affinities of transition metals' compounds (mostly oxides and carbonyls, with only two halides), ωB97M-V is off by a mean of 0.20 eV (9.8%), which passes the limit of 12% that was set beforehand, as do its trends."], "members": [{"member": "Ta(NtBu)", "note": "In the reference determinant of CCSD(T), Ta(NtBu)⁻ is a mixture of spins (⟨S²⟩ is 2.20, against 2.00 for a pure triplet), which makes CCSD(T) and B2GP-PLYP-D3(BJ) less sure.", "ωB97M-V": 0.41, "PBE0-D3(BJ)": 0.55, "r²SCAN-D4": 0.63, "B2GP-PLYP-D3(BJ)": 0.22, "CCSD(T)": 0.5}, {"member": "Ta(NtBu)Cl", "note": "In ωB97M-V, Ta(NtBu)Cl is a mixture of spins (⟨S²⟩ is 0.54, against 0.00 for a pure singlet), and no energy is corrected for that.", "ωB97M-V": 1.77, "PBE0-D3(BJ)": 1.57, "r²SCAN-D4": 1.46, "B2GP-PLYP-D3(BJ)": 1.7, "CCSD(T)": 1.78}, {"member": "Ta(NtBu)Cl3", "ωB97M-V": 1.26, "PBE0-D3(BJ)": 1.11, "r²SCAN-D4": 1.06, "B2GP-PLYP-D3(BJ)": 1.0}], "agreement": {"margin": 0.05, "all methods": {"on_each_member's_sign": {"agree": 3, "disagree": 0}, "on_each_pair's_order": {"agree": 3, "disagree": 0}}, "PBE0-D3(BJ) against ωB97M-V": {"on_each_member's_sign": {"agree": 3, "disagree": 0}, "on_each_pair's_order": {"agree": 3, "disagree": 0}, "mean_difference": -0.07, "mean_absolute_difference_as_percent_of_the_mean_size": 14.2, "mean_absolute_difference_in_changes_between_members_as_percent_of_their_mean_size": 25.0}, "r²SCAN-D4 against ωB97M-V": {"on_each_member's_sign": {"agree": 3, "disagree": 0}, "on_each_pair's_order": {"agree": 3, "disagree": 0}, "mean_difference": -0.0967, "mean_absolute_difference_as_percent_of_the_mean_size": 21.2, "mean_absolute_difference_in_changes_between_members_as_percent_of_their_mean_size": 39.0}, "B2GP-PLYP-D3(BJ) against ωB97M-V": {"on_each_member's_sign": {"agree": 3, "disagree": 0}, "on_each_pair's_order": {"agree": 3, "disagree": 0}, "mean_difference": -0.173, "mean_absolute_difference_as_percent_of_the_mean_size": 15.1, "mean_absolute_difference_in_changes_between_members_as_percent_of_their_mean_size": 14.0}, "CCSD(T) against ωB97M-V": {"on_each_member's_sign": {"agree": 2, "disagree": 0}, "on_each_pair's_order": {"agree": 1, "disagree": 0}, "mean_difference": 0.05, "mean_absolute_difference_as_percent_of_the_mean_size": 4.6, "mean_absolute_difference_in_changes_between_members_as_percent_of_their_mean_size": 5.9}}}, {"quantity": "the peak of the total cross section for ionisation by electrons, in Å²", "methods_and_checks": ["The binary-encounter-Bethe (BEB) model, on PySCF's Hartree–Fock orbitals with its threshold moved to DFT's ionisation energy, or on G₀W₀'s levels from ωB97X-D3(BJ). Both have core potentials beyond Ne. On 1 measured peak cross section of a transition metal's compound, BEB on Hartree–Fock's levels is off by 0.30 Å² (2.0%), but that is too few to judge."], "members": [{"member": "Ta(NtBu)", "BEB on Hartree–Fock's levels": 18.8, "BEB on G₀W₀'s levels": 21.1}, {"member": "Ta(NtBu)Cl", "note": "In ωB97M-V, Ta(NtBu)Cl is a mixture of spins (⟨S²⟩ is 0.54, against 0.00 for a pure singlet), and no energy is corrected for that.", "BEB on Hartree–Fock's levels": 20.8, "BEB on G₀W₀'s levels": 23.2}, {"member": "Ta(NtBu)Cl3", "BEB on Hartree–Fock's levels": 24.8, "BEB on G₀W₀'s levels": 28.1}], "agreement": {"BEB on G₀W₀'s levels against BEB on Hartree–Fock's levels": {"on_each_member's_sign": {"agree": 3, "disagree": 0}, "on_each_pair's_order": {"agree": 3, "disagree": 0}, "mean_difference": 2.67, "mean_absolute_difference_as_percent_of_the_mean_size": 12.4, "mean_absolute_difference_in_changes_between_members_as_percent_of_their_mean_size": 16.7}}}, {"quantity": "the mean static electronic polarisability, in Å³", "methods_and_checks": ["ωB97M-V without its VV10 term, in PySCF, with all electrons in x2c-TZVPPall and diffuse functions. The polarisability is the electronic part alone, from the dipole in small static fields. The check that follows covers only the members that are marked as within it. On 16 measured polarisabilities (of hydrides, halides, three metallocenes and OsO4), ωB97M-V is off by a mean of 0.31 Å³ (3.6%), which passes the limit of 6% that was set beforehand, as do its trends."], "members": [{"member": "Ta(NtBu)", "ωB97M-V": 20.7}, {"member": "Ta(NtBu)Cl", "note": "In ωB97M-V, Ta(NtBu)Cl is a mixture of spins (⟨S²⟩ is 0.54, against 0.00 for a pure singlet), and no energy is corrected for that.", "ωB97M-V": 20.0}, {"member": "Ta(NtBu)Cl3", "ωB97M-V": 21.0}]}]}